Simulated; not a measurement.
{"formula": "YAg3Ga3", "space_group": "P2_1/m", "property": "Bader charges", "method": {"name": "r²SCAN, with Bader's analysis of the density", "program": "our DFT code", "known_error": "In our tests on over 100 crystals, our DFT code's and VASP's mean charges of an element differed by 0.01 e in the median, and by about 0.3 e at most, in perchlorates, where our DFT code's match a calculation with all the electrons."}, "notes": ["Sites are numbered by element in the order of the structure's list, and are given only where an element's atoms differ by 0.05 e or more.", "A Bader charge is not an oxidation state: in a salt it's usually smaller, and in an alloy it also counts how the atoms share the space.", "Our own script averages the atoms' charges, and gives any maximum of the density on a bond between two like atoms of a non-metal or metalloid to those atoms.", "Electrons between the atoms, as in an electride, count as an atom's unless the density has a maximum there."], "values": {"mean_charges_e": {"Y": 1.64, "Ag": -0.33, "Ga": -0.22}, "charges_of_unlike_sites_e": {"Ag1": -0.53, "Ag2": -0.09, "Ag3": -0.37, "Ga1": -0.22, "Ga2": -0.02, "Ga3": -0.41}, "mean_basin_volumes_Å3": {"Y": 16.3, "Ag": 19.4, "Ga": 18.4}}, "structure": {"cell": {"a": 6.847, "b": 4.328, "c": 9.351, "beta": 110.66}, "sites": [["Y", "2e", 0.2335, 0.25, 0.1197], ["Ag", "2e", 0.0007, 0.25, 0.7495], ["Ag", "2e", 0.1191, 0.25, 0.4576], ["Ag", "2e", 0.6733, 0.25, 0.3575], ["Ga", "2e", 0.433, 0.25, 0.8421], ["Ga", "2e", 0.5836, 0.25, 0.6082], ["Ga", "2e", 0.7743, 0.25, 0.1076]], "relaxed_in": "r²SCAN", "starting_structure": "a calculated one from the Alexandria database"}, "ground_state": {"method": "r²SCAN", "program": "our DFT code", "energy_above_hull_meV_per_atom": 89, "magnetic_order": "none"}, "run_times": {"this_property": ["Our DFT code, r²SCAN single point with Bader charges (14 atoms, 336 k-points): 35 s on 16 vCPUs (Intel Xeon)."]}}